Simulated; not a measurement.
{"formula": "C13H10N2O4", "space_group": "P2_1", "property": "relaxed structure and formation energy", "method": {"name": "r²SCAN+rVV10", "program": "dft", "known_error": "On molecular and organic crystals with hydrogen in our tests, none with a Hubbard U, it put 14 formation energies 0.1 eV per atom below their measured enthalpies, and made volumes 5% too small, on average. Its competing phases and elements may have used any of our builds. Put on one zero, their energies agreed within 0.13 meV per atom in nine of ten, but about one magnetic run in fifty ended in another state."}, "notes": ["The hull is built from a list of measured and predicted phases of these elements, in the same method. Most of those were relaxed by a learned potential and then loosely by DFT, which in a few left the potential's cell as it was.", "The formation energy leaves out zero-point energy, which matters with so much hydrogen, and in our tests those of compounds rich in N–H bonds lay 0.06 to 0.19 eV per atom below their measured enthalpies.", "The cohesive energy is relative to free atoms, and not to free molecules.", "An organic compound can lie far above the hull and still keep, since its bonds change only over high barriers.", "The groups are judged by their atoms' distances, and leave out bonds to metals.", "A label such as C1 counts that element's sites, in the structure's order.", "The formation energy is relative to graphite, H₂ molecules, O₂ molecules and N₂ molecules.", "Our list of phases has no other structure of this formula, so none was compared.", "In a crystal of molecules, the gap in r²SCAN+rVV10 was typically 35 to 45% narrower than by G₀W₀ in our tests."], "structure": {"cell": {"a": 5.946, "b": 5.064, "c": 18.27, "beta": 91.42}, "sites": [["C", "2a", 0.0098, 0, 0.1161], ["C", "2a", 0.0914, 0.6199, 0.8248], ["C", "2a", 0.1038, 0.2991, 0.9207], ["C", "2a", 0.1736, 0.8756, 0.5533], ["C", "2a", 0.1865, 0.0786, 0.6045], ["C", "2a", 0.1707, 0.2294, 0.2665], ["C", "2a", 0.3057, 0.5528, 0.8032], ["C", "2a", 0.3159, 0.2273, 0.8975], ["C", "2a", 0.3487, 0.6945, 0.5496], ["C", "2a", 0.3707, 0.0971, 0.6523], ["C", "2a", 0.42, 0.353, 0.84], ["C", "2a", 0.466, 0.2105, 0.4027], ["C", "2a", 0.4562, 0.4115, 0.3505], ["H", "2a", 0.0281, 0.1991, 0.9662], ["H", "2a", 0.0286, 0.8593, 0.5164], ["H", "2a", 0.0525, 0.2229, 0.6084], ["H", "2a", 0.1741, 0.0638, 0.0991], ["H", "2a", 0.2377, 0.6197, 0.2804], ["H", "2a", 0.3314, 0.0678, 0.4058], ["H", "2a", 0.3778, 0.6538, 0.7571], ["H", "2a", 0.3439, 0.538, 0.5091], ["H", "2a", 0.3803, 0.2536, 0.6925], ["H", "2a", 0.4137, 0.7925, 0.1757], ["O", "2a", 0.0218, 0.3175, 0.214], ["O", "2a", 0.2004, 0.9962, 0.2802], ["O", "2a", 0.3385, 0.8926, 0.9827], ["O", "2a", 0.3789, 0.4501, 0.0879], ["N", "2a", 0.2767, 0.4354, 0.2989], ["N", "2a", 0.4336, 0.009, 0.9335]], "relaxed_in": "r²SCAN+rVV10", "before_relaxation": {"source": "a measured one from the Crystallography Open Database", "space_group": "P2_1", "cell": {"a": 6.017, "b": 5.065, "c": 18.896, "beta": 92.54}, "sites": [["C", "2a", 0.0166, 0, 0.1171], ["C", "2a", 0.0786, 0.6106, 0.8244], ["C", "2a", 0.0988, 0.3023, 0.9199], ["C", "2a", 0.1745, 0.8597, 0.5537], ["C", "2a", 0.1774, 0.0539, 0.6047], ["C", "2a", 0.1852, 0.2192, 0.2652], ["C", "2a", 0.2865, 0.5385, 0.8029], ["C", "2a", 0.3046, 0.2253, 0.8973], ["C", "2a", 0.352, 0.6858, 0.5504], ["C", "2a", 0.3569, 0.0744, 0.6537], ["C", "2a", 0.4025, 0.3411, 0.8401], ["C", "2a", 0.467, 0.2051, 0.4011], ["C", "2a", 0.4665, 0.3979, 0.3494], ["H", "2a", 0.0375, 0.2215, 0.96], ["H", "2a", 0.0511, 0.8447, 0.5208], ["H", "2a", 0.0568, 0.1744, 0.6065], ["H", "2a", 0.1578, 0.0579, 0.1027], ["H", "2a", 0.2443, 0.5853, 0.2857], ["H", "2a", 0.3451, 0.0867, 0.4037], ["H", "2a", 0.3492, 0.6222, 0.7635], ["H", "2a", 0.3502, 0.5528, 0.5149], ["H", "2a", 0.3586, 0.2081, 0.689], ["H", "2a", 0.4543, 0.787, 0.1735], ["O", "2a", 0.0362, 0.3088, 0.2143], ["O", "2a", 0.2161, 0.9873, 0.2776], ["O", "2a", 0.3343, 0.9023, 0.9837], ["O", "2a", 0.3913, 0.4486, 0.086], ["N", "2a", 0.2888, 0.425, 0.2974], ["N", "2a", 0.4237, 0.011, 0.9346]]}}, "values": {"formation_energy_eV_per_atom": -0.171, "energy_above_hull_meV_per_atom": 331, "cohesive_energy_eV_per_atom": 5.16, "band_gap_eV": 2.33, "gap_is_direct": false, "least_direct_gap_eV": 2.62, "density_g_per_cm3": 1.56, "volume_Å3_per_atom": 9.48, "magnetic_order": "none", "covalent_groups_of_non_metals_per_formula_unit": {"C13H10N2O4": 1}, "dimensions_of_bonding": 0, "is_polar": true, "nearest_neighbours_Å": {"H–N": 1.02, "C–H": 1.08, "C–O": 1.22, "O–N": 1.23, "C–C": 1.38}, "neighbours": {"C1, C3, C4, C5, C7, C9, C10, C11 and C12": "1 H at 1.08 Å and 2 C at 1.38 to 1.40 Å (C–C–C 119 to 121°)", "C2": "2 C at 1.39 Å and 1 O at 1.39 Å", "C6": "2 O at 1.22 and 1.36 Å and 1 N at 1.35 Å", "C8 and C13": "2 C at 1.39 to 1.40 Å and 1 N at 1.41 to 1.46 Å", "H1, H2, H3, H4, H6, H7, H8, H9 and H10": "1 C at 1.08 Å", "H5": "1 N at 1.02 Å, facing 1 O at 1.92 Å (N–H···O 160°)", "O1": "2 C at 1.36 and 1.39 Å (115° apart)", "O2": "1 C at 1.22 Å", "O3 and O4": "1 N at 1.23 Å", "N1": "1 H at 1.02 Å and 2 C at 1.35 and 1.41 Å (C–N–C 124°)", "N2": "2 O at 1.23 Å (124° apart) and 1 C at 1.46 Å"}, "lowest_mixture_of_other_formulas": [{"formula": "(NH4)2CO3·H2O", "space_group": "Pnma", "share_of_atoms": 0.586, "formation_energy_eV_per_atom": -0.855, "structure_is_from": "OQMD"}, {"formula": "C", "share_of_atoms": 0.414}], "energy_above_that_mixture_meV_per_atom": 331}, "measured": ["Measured at 90 K: a = 6.017 Å, b = 5.065 Å, c = 18.896 Å and β = 92.54° (Xu and Qu, Acta Crystallographica E, 2008; COD 2217501). The relaxed volume is 4.4% smaller. In the measured cell, the relaxed fractional coordinates put every atom but H within 0.12 Å of its measured place, and every H within 0.25 Å. A measured place of H is often rough, above all where it was found with X-rays, which hardly see H and put it too near the atom that it is bonded to."], "notes_on_the_results": {"notes": ["DFT reaches this structure both by itself and after a learned potential has taken the relaxation's first steps. No distortion of lower symmetry was looked for, except any that an order of spins or orbitals brings, so the crystal may be unstable against one.", "The strongest bonds, judged by their lengths, form separate C₁₃H₁₀O₄N₂ groups, and the shortest contact between those is H–O at 1.92 Å. Between atoms other than H it is O–N at 2.80 Å.", "No moments survive from a start with parallel spins.", "The band gap is indirect, from Γ to the zone-boundary point k = (0.5, 0.5, 0). The least direct gap lies at a point near k = (0.38, 0.46, −0.04). Here k is in the reciprocal axes of the conventional cell."]}, "run_times": {"relaxation_and_ground_state": ["The learned potential PET-MAD, first guess at the structure, which DFT may not use (58 atoms): 44 s on 4 vCPUs (AMD EPYC).", "r²SCAN+rVV10 single point, 2 runs (58 atoms, spin-polarised): 24 s (16 k-points) and 30 s (18 k-points) on 16 vCPUs (Intel Xeon).", "r²SCAN+rVV10 relaxation, 5 runs (58 atoms): from 14 s (18 k-points, 2 steps) to 43 s (16 k-points, 13 steps) on 16 vCPUs (Intel Xeon), summing to 2.5 min.", "r²SCAN+rVV10 single point with band energies, 2 runs (58 atoms, 18 k-points): 24 s (bands at 31 k-points) and 48 s (bands at 54 k-points) on 16 vCPUs (Intel Xeon).", "Together these used 77 vCPU-minutes."]}}